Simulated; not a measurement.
{"formula": "La3Pd4Al4", "space_group": "I-43m", "property": "relaxed structure and formation energy", "method": {"name": "r²SCAN", "program": "dft", "known_error": "On alloys and other crystals with few anions or none in our tests, it missed measured formation enthalpies by 0.05 eV per atom and volumes by 1.5% on average. Its competing phases and elements may have used any of our builds. Put on one zero, their energies agreed within 0.13 meV per atom in nine of ten, but about one magnetic run in fifty ended in another state."}, "notes": ["A learned potential took the relaxation's first steps, and DFT finished it. No distortion of lower symmetry was looked for, except any that an order of spins or orbitals brings, so the crystal may be unstable against one.", "The hull is built from a list of measured and predicted phases of these elements, in the same method. Most of those were relaxed by a learned potential and then loosely by DFT, which in a few left the potential's cell as it was.", "In our tests the cohesive energies of 22 transition metals missed by 0.4 eV per atom on average, and a compound carries its elements' errors in proportion.", "The states at the Fermi level are averaged over about 0.1 eV.", "The formation energy is relative to double hcp La, fcc Pd (ferromagnetic in r²SCAN, unlike the real metal; the moments lower that metal by about 10 meV per Pd atom) and fcc Al."], "structure": {"cell": {"a": 7.822}, "sites": [["La", "6b", 0, 0.5, 0.5], ["Pd", "8c", 0.1905, 0.1905, 0.1905], ["Al", "8c", 0.3721, 0.3721, 0.3721]], "relaxed_in": "r²SCAN", "before_relaxation": {"source": "a calculated one from the Alexandria database", "space_group": "I-43m", "cell": {"a": 7.854}, "sites": [["La", "6b", 0, 0.5, 0.5], ["Pd", "8c", 0.1904, 0.1904, 0.1904], ["Al", "8c", 0.3717, 0.3717, 0.3717]]}}, "values": {"formation_energy_eV_per_atom": -0.786, "energy_above_hull_meV_per_atom": 89, "cohesive_energy_eV_per_atom": 4.66, "band_gap_eV": 0.0, "states_at_fermi_level_per_eV_per_atom": 1.08, "unenhanced_sommerfeld_coefficient_mJ_per_K2_per_mol_of_atoms": 2.55, "density_g_per_cm3": 6.59, "volume_Å3_per_atom": 21.76, "magnetic_order": "none", "dimensions_of_bonding": 3, "is_polar": false, "nearest_neighbours_Å": {"Pd–Al": 2.46, "La–Pd": 3.21}, "neighbours": {"La": "8 Pd (4 at 3.21 and 4 at 3.73 Å), 4 Al at 3.24 Å and 4 La at 3.91 Å", "Pd": "4 Al (1 at 2.46 and 3 at 2.59 Å) and 6 La (3 at 3.21 and 3 at 3.73 Å)", "Al": "4 Pd (1 at 2.46 and 3 at 2.59 Å), 3 Al at 2.83 Å and 3 La at 3.24 Å"}, "lowest_mixture_of_other_formulas": [{"formula": "LaPdAl", "space_group": "Pnma", "share_of_atoms": 0.409, "formation_energy_eV_per_atom": -0.838, "structure_is_by_analogy": true}, {"formula": "La2Pd3Al2", "space_group": "Cmcm", "share_of_atoms": 0.318, "formation_energy_eV_per_atom": -0.88, "structure_is_from": "Alexandria"}, {"formula": "LaPd2Al3", "space_group": "P6/mmm", "share_of_atoms": 0.273, "formation_energy_eV_per_atom": -0.877, "structure_is_from": "the Materials Project"}], "energy_above_that_mixture_meV_per_atom": 76}, "notes_on_the_results": {"notes": ["The crystal lies 89 meV per atom above another structure of this formula, one from Alexandria in space group Immm. That structure has a formation energy of −0.875 eV per atom and 20.7 Å³ per atom, and is listed with 11 atoms in its primitive cell. On its own mesh of k-points, that structure's gap is zero in r²SCAN.", "No lower state came from starting with parallel or opposed spins. The first, coarse run had moments, which died in the relaxation."]}, "run_times": {"relaxation_and_ground_state": ["The learned potential PET-MAD, first guess at the structure, which DFT may not use (11 atoms): 15 s on 4 vCPUs (AMD EPYC).", "r²SCAN single point, 9 runs (11 atoms): from 5 s (6×6×6 k-mesh, light settings) to 22 s (6×6×6 k-mesh, spin-polarised, light settings) on 4 vCPUs (AMD EPYC), summing to 1.9 min.", "r²SCAN single point, 6 runs (spin-polarised, light settings): from 9 s to 34 s (both of those: 11 atoms, 6×6×6 k-mesh) on 16 vCPUs, summing to 1.9 min.", "r²SCAN relaxation, 2 runs (11 atoms, 6×6×6 k-mesh, spin-polarised, 4 steps): 7 to 15 s each on 16 vCPUs.", "r²SCAN single point with band energies (11 atoms, 6×6×6 k-mesh, bands at 50 k-points): 12 s on 4 vCPUs (AMD EPYC).", "Together these used 46 vCPU-minutes."]}}